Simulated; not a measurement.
{"formula": "Ag3ZnF6", "space_group": "P2_1/c", "property": "dielectric response", "method": {"name": "r²SCAN finite displacements for the vibrations and the Born charges, by forces and Berry phases, and HSE06 perturbation theory for the electronic permittivity, at 0 K, in its magnetic order and averaged over that order's domains", "program": "dft", "known_error": "In our tests of this method on magnetic insulators in which HSE06 gave a value, most of them with a U, the electronic permittivity was typically 5% from the measured one (12 crystals, whose mean errors reached 10%), and the static one typically 7% (15, many measured at room temperature, whose mean errors reached 21%), but no tested crystal had a moment on a 4d or 5d metal."}, "notes": ["Perturbation theory here doesn't take r²SCAN with spin, so the electronic permittivity is HSE06's, on the same structure.", "The indices and the reflectance, at normal incidence, hold well below the gap and above the vibrations, and the polarisability is by Clausius and Mossotti's relation. A single permittivity is a mean over directions, and the single index and the reflectance follow from the mean electronic permittivity. The principal indices are listed lowest first, and the birefringence is their spread.", "Tensors have x along a and y in the plane of a and b, and a Born tensor is that of the atom at its site's listed position, with a row for each direction of the field. An element's sites are numbered in the structure's order.", "The listed frequencies are harmonic, at Γ and transverse, with each degenerate set given once. Stability away from Γ wasn't calculated.", "The remaining notes are on the crystal's structure and ground state.", "r²SCAN can choose the wrong magnetic order, or give one to a crystal that really has none."], "caution": "Some of these results are doubtful; see the notes after them.", "structure": {"cell": {"a": 5.454, "b": 5.71, "c": 10.047, "beta": 119.99}, "sites": [["Ag", "2a", 0, 0, 0], ["Ag", "4e", 0.2711, 0.0609, 0.7555], ["Zn", "2d", 0.5, 0, 0.5], ["F", "4e", 0.1838, 0.035, 0.2884], ["F", "4e", 0.2596, 0.6974, 0.0635], ["F", "4e", 0.373, 0.203, 0.0629]], "relaxed_in": "r²SCAN", "starting_structure": "a calculated one from the Alexandria database"}, "values": {"static_permittivity": 9.29, "electronic_permittivity": 3.19, "ionic_permittivity": 6.09, "refractive_index": 1.79, "principal_refractive_indices": [1.652, 1.849, 1.853], "birefringence": 0.201, "reflectance_below_the_gap": 0.08, "electronic_polarisability_Å3_per_formula_unit": 13.7, "static_permittivity_tensor": [[8.53, 0, -0.67], [0, 11.0, 0], [-0.67, 0, 8.38]], "electronic_permittivity_tensor": [[3.28, 0, 0.28], [0, 3.43, 0], [0.28, 0, 2.87]], "born_charges_e": [{"site": "Ag1", "mean": 2.05, "tensor": [[2.28, -0.04, 0.36], [-0.03, 2.37, 0.73], [0.56, 0.1, 1.51]]}, {"site": "Ag2", "mean": 1.29, "tensor": [[1.36, 0, 0], [0.11, 1.4, -0.18], [0.13, 0.08, 1.11]]}, {"site": "Zn", "mean": 2.52, "tensor": [[2.54, -0.25, -0.11], [0.16, 2.81, -1.04], [0.23, -0.13, 2.22]]}, {"site": "F1", "mean": -1.27, "tensor": [[-1.15, 0.01, -0.16], [0.1, -1.27, 0.14], [0.04, 0.2, -1.39]]}, {"site": "F2", "mean": -1.08, "tensor": [[-1.2, 0.5, -0.02], [0.83, -1.39, -0.48], [-0.43, 0.09, -0.65]]}, {"site": "F3", "mean": -1.22, "tensor": [[-1.42, -0.56, 0.06], [-0.41, -1.32, -0.48], [-0.13, -0.14, -0.93]]}], "infrared_active_frequencies_cm-1": [37, 62, 68, 70, 78, 82, 90, 98, 100, 118, 125, 136, 149, 149, 155, 164, 178, 185, 186, 196, 197, 226, 243, 250, 258, 264, 282, 398, 399, 399, 402, 417, 419], "permittivity_that_each_adds": [0.18, 0.28, 0.01, 0.03, 0.0, 0.27, 0.01, 0.06, 0.11, 1.04, 0.0, 0.2, 0.33, 0.21, 0.06, 0.62, 0.15, 0.21, 0.28, 0.11, 0.35, 0.36, 0.24, 0.02, 0.02, 0.21, 0.0, 0.28, 0.04, 0.23, 0.0, 0.11, 0.08], "other_optical_frequencies_cm-1": [50, 60, 69, 75, 84, 94, 98, 104, 113, 124, 157, 171, 195, 217, 218, 248, 248, 267, 275, 282, 289, 316, 432, 437], "highest_polar_longitudinal_frequency_cm-1": 476}, "ground_state": {"method": "r²SCAN", "program": "dft", "energy_above_hull_meV_per_atom": 15, "magnetic_order": "antiferromagnetic"}, "notes_on_the_results": {"notes": ["Of the 6.09 that the ions add to the mean permittivity, 1.04 comes from the vibration at 118 cm⁻¹ (kinetic energy 47% F, 41% Ag and 12% Zn) and 0.62 from that at 164 cm⁻¹ (76% F and 18% Ag). The lowest vibration that adds 0.1 or more is at 37 cm⁻¹ (72% Ag, 16% F and 12% Zn), and adds 0.18. The polar vibrations' mean frequency, weighted by what each adds and taken over inverse squares, is 116 cm⁻¹.", "The lowest optical vibration's kinetic energy is 72% Ag, 16% F and 12% Zn, and the highest one's 100% F.", "Where the gap without exact exchange is narrow or closed, as it is here, HSE06's electronic permittivity can be far off.", "The structure's symmetry forbids piezoelectricity.", "For comparison, the crystal was relaxed again and calculated wholly in PBEsol, with a U of 5 eV on Ag. Its volume there is 0.3% larger. Its gap on the k-mesh is then 1.03 eV. That gives a mean electronic permittivity of 4.15 and a static one of 9.63, with the lowest vibration at 39 cm⁻¹. That relaxation, and any run in PBEsol with phonons or Berry phases, count in this record's times, but not in its values.", "The remaining notes are on the crystal's structure and ground state.", "Without a U, the gap in r²SCAN of a compound with moments on an open d shell can be several times too narrow."]}, "run_times": {"this_property": ["r²SCAN finite-difference Γ-point phonons with their ground state (40 atoms, 84 k-points, spin-polarised): 52 min on 16 vCPUs (AMD EPYC).", "r²SCAN single point with Berry-phase polarisation, 61 runs (40 atoms, 140 k-points, spin-polarised): 60 s to 8.6 min each on 16 vCPUs, summing to 3.5 h.", "HSE06 single point (40 atoms, 20 k-points, spin-polarised): 82 s on 16 vCPUs (AMD EPYC).", "HSE06 DFPT permittivity and Born charges with their ground state (40 atoms, 20 k-points, spin-polarised): 2.2 h on 32 vCPUs (Intel Xeon).", "PBEsol+U single point, 3 runs (40 atoms, spin-polarised): from 17 s (24 k-points) to 54 s (84 k-points) on 16 vCPUs (AMD EPYC), summing to 89 s.", "PBEsol+U search for the lowest filling of the orbitals (40 atoms, 6 k-points, spin-polarised, light settings): 35 s on 4 vCPUs (AMD EPYC).", "PBEsol+U relaxation (40 atoms, 36 k-points, spin-polarised, 8 steps): 57 s on 16 vCPUs (AMD EPYC).", "PBEsol+U single point with band energies, 3 runs (40 atoms, 84 k-points, spin-polarised): from 85 s (bands at 27 k-points) to 2.0 min (bands at 47 k-points) on 16 vCPUs, summing to 5.0 min.", "PBEsol+U DFPT Γ-point phonons, permittivity and Born charges with their ground state (40 atoms, 54 k-points, further k-points of its own for the field's response, spin-polarised): 13 min on 16 vCPUs (AMD EPYC).", "Together these used 147 vCPU-hours."]}}